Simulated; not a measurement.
{"series": "Wet etching of TaO(OH)₂–NHTaO(OH)₂, with 3 further water molecules", "what_changes": "the etchant", "about": "These values are gathered from the members' own records, and the series may have further members that aren't given here. A pair of members is compared in the methods that have both. The methods disagree on it if two put it in opposite orders, each by more than any stated margin, and it's otherwise too close to tell if one is within that margin. Signs are counted likewise. A percentage is null where the mean size is within the margin. Agreement between methods doesn't show that they're right.", "quantities": [{"quantity": "the free-energy barrier at 25 °C, in kJ/mol, as the largest rise from the separate reactants, their complex or an intermediate", "methods_and_checks": ["Each cluster is a free molecule, whose name gives the bond that breaks after a dash, or as atoms 1 and 2 of its SMILES, and one step's rate isn't a film's etch rate. The functionals' values are def2-TZVPD single points by PySCF 2.15.1, in SMD water unless another continuum is named, on B3LYP-D4's structures, which a learned potential proposed, and with B3LYP-D4's vibrations. Any CCSD(T) is Psi4 1.11's DLPNO, with MP2's correction to the basis limit and ωB97M-V's solvation. The separate reactants are the cluster alone, and the etchant with its waters, each at 1 mol/L but for water, which is pure. Every method's barrier is along the path whose top is the lowest found by ωB97M-V, though it may start from a minimum beside that path, and every method's highest free energy is on that same path, which needn't be the lowest by the other methods. These calculations missed their check against measurements. ωB97M-V's barriers are 13 kJ/mol (17%) off on average for molecules in water, and order 49 of 53 clearly different pairs rightly, but its differences are about as far off as the measured ones are large. Against films' etch rates it's 27 kJ/mol (30%) off for Si, Ge and their compounds, and 44 (54%) too low for metals' oxides. It orders only 24 of 35 clear pairs of films rightly, and wrongly makes nitride faster than silica in dilute HF, and Ge slower than Si in H₂O₂.", "A metal starts with at most four neighbours here, fewer than it has in many solids, and so may react far more easily than its film. Its levels include its uptake of water, which is taken to be fast, so they aren't like for like with a nonmetal's. It can take up only the case's own few waters, which it shares with any second metal, so it may still have too few.", {"for": ["OH⁻", "H₃O⁺ (hydrolysis)"], "about": "Water's own path also runs in such a bath, so a barrier above water's doesn't mean that this etchant slows the step."}, {"for": ["HF with H₃O⁺", "HCl"], "about": "The etchant's parts start together, and the cost of bringing them together from a dilute bath is left out."}], "members": [{"member": "water", "note": "Hydrolysis.", "ωB97M-V": 44.0, "PBE0-D3(BJ)": 39.8, "r²SCAN-D4": 44.7, "LC-ωPBE-D3(BJ)": 48.5, "ωB97M-V in C-PCM": 56.0}, {"member": "OH⁻", "note": "Hydrolysis.", "ωB97M-V": 41.9, "PBE0-D3(BJ)": 37.4, "r²SCAN-D4": 37.6, "LC-ωPBE-D3(BJ)": 45.3, "ωB97M-V in C-PCM": 40.2}, {"member": "H₃O⁺ (hydrolysis)", "note": "Hydrolysis.", "ωB97M-V": 48.8, "PBE0-D3(BJ)": 45.1, "r²SCAN-D4": 42.4, "LC-ωPBE-D3(BJ)": 55.3, "ωB97M-V in C-PCM": 64.7}, {"member": "HF", "note": "Binding first.", "ωB97M-V": 51.6, "PBE0-D3(BJ)": 46.0, "r²SCAN-D4": 47.2, "LC-ωPBE-D3(BJ)": 57.8, "ωB97M-V in C-PCM": 69.3}, {"member": "F⁻", "note": "Binding first.", "ωB97M-V": 40.8, "PBE0-D3(BJ)": 36.2, "r²SCAN-D4": 35.6, "LC-ωPBE-D3(BJ)": 44.0, "ωB97M-V in C-PCM": 42.8}, {"member": "HF₂⁻", "note": "Binding first.", "ωB97M-V": 45.9, "PBE0-D3(BJ)": 43.1, "r²SCAN-D4": 42.7, "LC-ωPBE-D3(BJ)": 52.0, "ωB97M-V in C-PCM": 50.9}, {"member": "HF with H₃O⁺", "note": "Binding first. Its zero leaves out the coming together of HF and H₃O⁺ from a dilute bath, whose free energy is +21 kJ/mol by ωB97M-V at 1 mol/L, from three waters round each.", "ωB97M-V": 53.7, "PBE0-D3(BJ)": 50.7, "r²SCAN-D4": 49.7, "LC-ωPBE-D3(BJ)": 58.4, "ωB97M-V in C-PCM": 65.6}, {"member": "H₃PO₄", "note": "Binding first. Its record lists a doubt.", "ωB97M-V": 42.9, "PBE0-D3(BJ)": 38.2, "r²SCAN-D4": 39.5, "LC-ωPBE-D3(BJ)": 49.3, "ωB97M-V in C-PCM": 55.9}, {"member": "HCl", "note": "Binding first. Its zero leaves out the coming together of Cl⁻ and H₃O⁺ from a dilute bath, whose free energy is +22 kJ/mol by ωB97M-V at 1 mol/L, from three waters round each.", "ωB97M-V": 46.5, "PBE0-D3(BJ)": 43.0, "r²SCAN-D4": 47.3, "LC-ωPBE-D3(BJ)": 51.0, "ωB97M-V in C-PCM": 57.2}, {"member": "HO₂⁻, keeping its O–O bond", "note": "Binding first.", "ωB97M-V": 64.7, "PBE0-D3(BJ)": 64.8, "r²SCAN-D4": 60.1, "LC-ωPBE-D3(BJ)": 69.2, "ωB97M-V in C-PCM": 61.3}, {"member": "H₂O₂, keeping its O–O bond", "note": "Binding first.", "ωB97M-V": 43.0, "PBE0-D3(BJ)": 36.4, "r²SCAN-D4": 39.0, "LC-ωPBE-D3(BJ)": 43.4, "ωB97M-V in C-PCM": 44.1}], "agreement": {"margin": 4.0, "all methods": {"on_each_member's_sign": {"agree": 11, "disagree": 0}, "on_each_pair's_order": {"agree": 22, "disagree": 4, "too_close_to_tell": 29}}, "PBE0-D3(BJ) against ωB97M-V": {"on_each_member's_sign": {"agree": 11, "disagree": 0}, "on_each_pair's_order": {"agree": 31, "disagree": 0, "too_close_to_tell": 24}, "mean_difference": -3.92, "mean_absolute_difference_as_percent_of_the_mean_size": 8.3, "mean_absolute_difference_in_changes_between_members_as_percent_of_their_mean_size": 25.5}, "r²SCAN-D4 against ωB97M-V": {"on_each_member's_sign": {"agree": 11, "disagree": 0}, "on_each_pair's_order": {"agree": 27, "disagree": 0, "too_close_to_tell": 28}, "mean_difference": -3.45, "mean_absolute_difference_as_percent_of_the_mean_size": 7.8, "mean_absolute_difference_in_changes_between_members_as_percent_of_their_mean_size": 31.9}, "LC-ωPBE-D3(BJ) against ωB97M-V": {"on_each_member's_sign": {"agree": 11, "disagree": 0}, "on_each_pair's_order": {"agree": 32, "disagree": 0, "too_close_to_tell": 23}, "mean_difference": 4.58, "mean_absolute_difference_as_percent_of_the_mean_size": 9.6, "mean_absolute_difference_in_changes_between_members_as_percent_of_their_mean_size": 26.6}, "ωB97M-V in C-PCM against ωB97M-V": {"on_each_member's_sign": {"agree": 11, "disagree": 0}, "on_each_pair's_order": {"agree": 29, "disagree": 2, "too_close_to_tell": 24}, "mean_difference": 7.65, "mean_absolute_difference_as_percent_of_the_mean_size": 18.0, "mean_absolute_difference_in_changes_between_members_as_percent_of_their_mean_size": 115.3}}}, {"quantity": "the path's highest free energy above the separate reactants at 25 °C, in kJ/mol", "methods_and_checks": ["Each cluster is a free molecule, whose name gives the bond that breaks after a dash, or as atoms 1 and 2 of its SMILES, and one step's rate isn't a film's etch rate. The functionals' values are def2-TZVPD single points by PySCF 2.15.1, in SMD water unless another continuum is named, on B3LYP-D4's structures, which a learned potential proposed, and with B3LYP-D4's vibrations. Any CCSD(T) is Psi4 1.11's DLPNO, with MP2's correction to the basis limit and ωB97M-V's solvation. The separate reactants are the cluster alone, and the etchant with its waters, each at 1 mol/L but for water, which is pure. Every method's barrier is along the path whose top is the lowest found by ωB97M-V, though it may start from a minimum beside that path, and every method's highest free energy is on that same path, which needn't be the lowest by the other methods. These calculations missed their check against measurements. ωB97M-V's barriers are 13 kJ/mol (17%) off on average for molecules in water, and order 49 of 53 clearly different pairs rightly, but its differences are about as far off as the measured ones are large. Against films' etch rates it's 27 kJ/mol (30%) off for Si, Ge and their compounds, and 44 (54%) too low for metals' oxides. It orders only 24 of 35 clear pairs of films rightly, and wrongly makes nitride faster than silica in dilute HF, and Ge slower than Si in H₂O₂.", "A metal starts with at most four neighbours here, fewer than it has in many solids, and so may react far more easily than its film. Its levels include its uptake of water, which is taken to be fast, so they aren't like for like with a nonmetal's. It can take up only the case's own few waters, which it shares with any second metal, so it may still have too few.", {"for": ["OH⁻", "H₃O⁺ (hydrolysis)"], "about": "Water's own path also runs in such a bath, so a barrier above water's doesn't mean that this etchant slows the step."}, {"for": ["HF with H₃O⁺", "HCl"], "about": "The etchant's parts start together, and the cost of bringing them together from a dilute bath is left out."}], "members": [{"member": "water", "ωB97M-V": -78.7, "PBE0-D3(BJ)": -56.7, "r²SCAN-D4": -75.5, "LC-ωPBE-D3(BJ)": -81.1, "ωB97M-V in C-PCM": -101.0}, {"member": "OH⁻", "ωB97M-V": -134.7, "PBE0-D3(BJ)": -105.4, "r²SCAN-D4": -128.6, "LC-ωPBE-D3(BJ)": -133.1, "ωB97M-V in C-PCM": -183.5}, {"member": "H₃O⁺ (hydrolysis)", "ωB97M-V": -83.4, "PBE0-D3(BJ)": -56.9, "r²SCAN-D4": -81.3, "LC-ωPBE-D3(BJ)": -85.1, "ωB97M-V in C-PCM": -111.1}, {"member": "HF", "ωB97M-V": -93.2, "PBE0-D3(BJ)": -71.6, "r²SCAN-D4": -92.0, "LC-ωPBE-D3(BJ)": -99.4, "ωB97M-V in C-PCM": -116.9}, {"member": "F⁻", "ωB97M-V": -83.3, "PBE0-D3(BJ)": -59.1, "r²SCAN-D4": -82.7, "LC-ωPBE-D3(BJ)": -82.1, "ωB97M-V in C-PCM": -119.1}, {"member": "HF₂⁻", "ωB97M-V": -86.6, "PBE0-D3(BJ)": -69.1, "r²SCAN-D4": -95.4, "LC-ωPBE-D3(BJ)": -93.5, "ωB97M-V in C-PCM": -130.8}, {"member": "HF with H₃O⁺", "ωB97M-V": -111.5, "PBE0-D3(BJ)": -84.3, "r²SCAN-D4": -100.6, "LC-ωPBE-D3(BJ)": -115.3, "ωB97M-V in C-PCM": -146.2}, {"member": "H₃PO₄", "ωB97M-V": -98.9, "PBE0-D3(BJ)": -83.2, "r²SCAN-D4": -99.8, "LC-ωPBE-D3(BJ)": -112.9, "ωB97M-V in C-PCM": -127.4}, {"member": "HCl", "ωB97M-V": -92.7, "PBE0-D3(BJ)": -66.1, "r²SCAN-D4": -79.2, "LC-ωPBE-D3(BJ)": -93.9, "ωB97M-V in C-PCM": -123.9}, {"member": "HO₂⁻, keeping its O–O bond", "ωB97M-V": -131.9, "PBE0-D3(BJ)": -101.6, "r²SCAN-D4": -125.3, "LC-ωPBE-D3(BJ)": -128.8, "ωB97M-V in C-PCM": -168.7}, {"member": "H₂O₂, keeping its O–O bond", "ωB97M-V": -72.1, "PBE0-D3(BJ)": -50.4, "r²SCAN-D4": -77.8, "LC-ωPBE-D3(BJ)": -75.8, "ωB97M-V in C-PCM": -107.5}], "agreement": {"margin": 4.0, "all methods": {"on_each_member's_sign": {"agree": 11, "disagree": 0}, "on_each_pair's_order": {"agree": 36, "disagree": 4, "too_close_to_tell": 15}}, "PBE0-D3(BJ) against ωB97M-V": {"on_each_member's_sign": {"agree": 11, "disagree": 0}, "on_each_pair's_order": {"agree": 45, "disagree": 0, "too_close_to_tell": 10}, "mean_difference": 23.9, "mean_absolute_difference_as_percent_of_the_mean_size": 24.6, "mean_absolute_difference_in_changes_between_members_as_percent_of_their_mean_size": 23.3}, "r²SCAN-D4 against ωB97M-V": {"on_each_member's_sign": {"agree": 11, "disagree": 0}, "on_each_pair's_order": {"agree": 41, "disagree": 1, "too_close_to_tell": 13}, "mean_difference": 2.62, "mean_absolute_difference_as_percent_of_the_mean_size": 5.6, "mean_absolute_difference_in_changes_between_members_as_percent_of_their_mean_size": 32.9}, "LC-ωPBE-D3(BJ) against ωB97M-V": {"on_each_member's_sign": {"agree": 11, "disagree": 0}, "on_each_pair's_order": {"agree": 46, "disagree": 0, "too_close_to_tell": 9}, "mean_difference": -3.09, "mean_absolute_difference_as_percent_of_the_mean_size": 4.3, "mean_absolute_difference_in_changes_between_members_as_percent_of_their_mean_size": 23.0}, "ωB97M-V in C-PCM against ωB97M-V": {"on_each_member's_sign": {"agree": 11, "disagree": 0}, "on_each_pair's_order": {"agree": 43, "disagree": 3, "too_close_to_tell": 9}, "mean_difference": -33.6, "mean_absolute_difference_as_percent_of_the_mean_size": 34.6, "mean_absolute_difference_in_changes_between_members_as_percent_of_their_mean_size": 40.2}}}, {"quantity": "the free energy of the whole reaction with the neutral reagent, between separate molecules with no explicit water at 25 °C, in kJ/mol", "methods_and_checks": ["Each cluster is a free molecule, whose name gives the bond that breaks after a dash, or as atoms 1 and 2 of its SMILES, and one step's rate isn't a film's etch rate. The functionals' values are def2-TZVPD single points by PySCF 2.15.1, in SMD water unless another continuum is named, on B3LYP-D4's structures, which a learned potential proposed, and with B3LYP-D4's vibrations. Any CCSD(T) is Psi4 1.11's DLPNO, with MP2's correction to the basis limit and ωB97M-V's solvation. The separate reactants are the cluster alone, and the etchant with its waters, each at 1 mol/L but for water, which is pure.", "Against eight measured equilibria, ωB97M-V's net reactions are 28 kJ/mol (109%) too favourable for the four in which HF replaces a borate's OH, and 6 (47%) off on average for the rest.", {"for": ["HF"], "about": "Against the NBS tables (Wagman et al., J. Phys. Chem. Ref. Data 11, Suppl. 2, 1982), ωB97M-V in SMD hydrates a lone HF 14 kJ/mol (43%) too weakly, and a water 4 kJ/mol (16%) too strongly, which by itself makes the side with HF too high."}], "members": [{"member": "water", "ωB97M-V": -48.8, "PBE0-D3(BJ)": -45.0, "r²SCAN-D4": -49.1, "LC-ωPBE-D3(BJ)": -49.5, "CCSD(T)": -41.9, "ωB97M-V in C-PCM": -50.9}, {"member": "HF", "ωB97M-V": -81.1, "PBE0-D3(BJ)": -76.2, "r²SCAN-D4": -84.1, "LC-ωPBE-D3(BJ)": -83.7, "CCSD(T)": -72.9, "ωB97M-V in C-PCM": -76.5}, {"member": "H₃PO₄", "ωB97M-V": -52.5, "PBE0-D3(BJ)": -49.2, "r²SCAN-D4": -50.8, "LC-ωPBE-D3(BJ)": -56.0, "CCSD(T)": -50.1, "ωB97M-V in C-PCM": -46.8}, {"member": "HCl", "ωB97M-V": -64.0, "PBE0-D3(BJ)": -65.9, "r²SCAN-D4": -67.6, "LC-ωPBE-D3(BJ)": -62.7, "CCSD(T)": -61.2, "ωB97M-V in C-PCM": -65.2}, {"member": "H₂O₂, keeping its O–O bond", "ωB97M-V": -31.3, "PBE0-D3(BJ)": -27.4, "r²SCAN-D4": -38.4, "LC-ωPBE-D3(BJ)": -28.5, "CCSD(T)": -28.2, "ωB97M-V in C-PCM": -33.6}], "agreement": {"margin": 4.0, "all methods": {"on_each_member's_sign": {"agree": 5, "disagree": 0}, "on_each_pair's_order": {"agree": 9, "disagree": 1}}, "PBE0-D3(BJ) against ωB97M-V": {"on_each_member's_sign": {"agree": 5, "disagree": 0}, "on_each_pair's_order": {"agree": 9, "disagree": 0, "too_close_to_tell": 1}, "mean_difference": 2.8, "mean_absolute_difference_as_percent_of_the_mean_size": 6.4, "mean_absolute_difference_in_changes_between_members_as_percent_of_their_mean_size": 12.4}, "r²SCAN-D4 against ωB97M-V": {"on_each_member's_sign": {"agree": 5, "disagree": 0}, "on_each_pair's_order": {"agree": 9, "disagree": 0, "too_close_to_tell": 1}, "mean_difference": -2.46, "mean_absolute_difference_as_percent_of_the_mean_size": 5.7, "mean_absolute_difference_in_changes_between_members_as_percent_of_their_mean_size": 18.2}, "LC-ωPBE-D3(BJ) against ωB97M-V": {"on_each_member's_sign": {"agree": 5, "disagree": 0}, "on_each_pair's_order": {"agree": 9, "disagree": 0, "too_close_to_tell": 1}, "mean_difference": -0.54, "mean_absolute_difference_as_percent_of_the_mean_size": 3.9, "mean_absolute_difference_in_changes_between_members_as_percent_of_their_mean_size": 14.4}, "CCSD(T) against ωB97M-V": {"on_each_member's_sign": {"agree": 5, "disagree": 0}, "on_each_pair's_order": {"agree": 9, "disagree": 0, "too_close_to_tell": 1}, "mean_difference": 4.68, "mean_absolute_difference_as_percent_of_the_mean_size": 8.4, "mean_absolute_difference_in_changes_between_members_as_percent_of_their_mean_size": 13.7}, "ωB97M-V in C-PCM against ωB97M-V": {"on_each_member's_sign": {"agree": 5, "disagree": 0}, "on_each_pair's_order": {"agree": 9, "disagree": 0, "too_close_to_tell": 1}, "mean_difference": 0.94, "mean_absolute_difference_as_percent_of_the_mean_size": 5.7, "mean_absolute_difference_in_changes_between_members_as_percent_of_their_mean_size": 19.8}}}]}